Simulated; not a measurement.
{"formula": "Co3GaC", "space_group": "Pm-3m", "property": "relaxed structure and formation energy", "method": {"name": "r²SCAN", "program": "dft", "known_error": "On magnetic metals in our tests, it missed measured formation enthalpies by 0.08 eV per atom and volumes by 2% on average. Its competing phases and elements may have used any of our builds. Put on one zero, their energies agreed within 0.13 meV per atom in nine of ten, but about one magnetic run in fifty ended in another state."}, "notes": ["A learned potential took the relaxation's first steps, and DFT finished it. No distortion of lower symmetry was looked for, except any that an order of spins or orbitals brings, so the crystal may be unstable against one.", "The hull is built from a list of measured and predicted phases of these elements, in the same method. Most of those were relaxed by a learned potential and then loosely by DFT, which in a few left the potential's cell as it was.", "In our tests the cohesive energies of 22 transition metals missed by 0.4 eV per atom on average, and a compound carries its elements' errors in proportion.", "The states at the Fermi level are averaged over about 0.1 eV.", "Our list of phases has no other structure of this formula, so none was compared.", "r²SCAN puts the magnetic metals Cr, Fe and Co too low in energy beside many of their compounds, so one that has been made can seem unstable, most of all where that element is among its competing phases. In our tests, the formation energies of CoSb, Co₂P, Zr₂Co, HfCo₂, FeGe, FeSi and Cr₃Si lay about 0.1 to 0.2 eV per atom above measured ones, but those of Pt's alloys with Cr or Fe (CrPt₃, FePt, FePt₃ and Fe₃Pt) lay about as far below.", "r²SCAN can give a metal moments that are too large, or that the real one lacks, and can choose the wrong order."], "values": {"formation_energy_eV_per_atom": 0.025, "energy_above_hull_meV_per_atom": 101, "cohesive_energy_eV_per_atom": 4.9, "band_gap_eV": 0.0, "states_at_fermi_level_per_eV_per_atom": 0.36, "unenhanced_sommerfeld_coefficient_mJ_per_K2_per_mol_of_atoms": 0.86, "density_g_per_cm3": 8.29, "volume_Å3_per_atom": 10.36, "magnetic_order": "ferromagnetic", "kind_of_order_is_decided_in_this_method": true, "net_moment_μB_per_formula_unit": 2.9, "dimensions_of_bonding": 3, "is_polar": false, "nearest_neighbours_Å": {"Co–C": 1.86, "Co–Ga": 2.64}, "neighbours": {"Co": "2 C at 1.86 Å (180° apart), 8 Co at 2.64 Å and 4 Ga at 2.64 Å", "Ga": "12 Co at 2.64 Å [cuboctahedron]", "C": "6 Co at 1.86 Å [CCo₆ octahedron]"}, "shortest_distances_of_other_pairs_Å": {"Ga–Ga": 3.73}, "lowest_mixture_of_other_formulas": [{"formula": "CoGa", "space_group": "Pm-3m", "share_of_atoms": 0.4, "formation_energy_eV_per_atom": -0.189, "structure_is_from": "the Materials Project"}, {"formula": "Co", "share_of_atoms": 0.4}, {"formula": "C", "share_of_atoms": 0.2}], "energy_above_that_mixture_meV_per_atom": 101}, "structure": {"cell": {"a": 3.728}, "sites": [["Co", "3c", 0, 0.5, 0.5], ["Ga", "1a", 0, 0, 0], ["C", "1b", 0.5, 0.5, 0.5]], "relaxed_in": "r²SCAN", "before_relaxation": {"source": "a calculated one, made by putting other elements into a structure from the Materials Project or the Crystallography Open Database and relaxing it with the learned potential PET-OMat", "space_group": "Pm-3m", "cell": {"a": 3.735}, "sites": [["Co", "3c", 0, 0.5, 0.5], ["Ga", "1a", 0, 0, 0], ["C", "1b", 0.5, 0.5, 0.5]]}}, "notes_on_the_results": {"notes": ["The formation energy is relative to ferromagnetic fcc Co (lower in r²SCAN than its usual form), α-Ga and graphite.", "The relaxed crystal is itself among the listed phases, one built by analogy."]}, "run_times": {"relaxation_and_ground_state": ["r²SCAN single point, 15 runs: from 3 s (5 atoms, 256 k-points, spin-polarised) to 42 s (20 atoms, 512 k-points, spin-polarised) on 4 vCPUs, summing to 2.9 min.", "r²SCAN relaxation, 4 runs (spin-polarised): from 6 s (5 atoms, 686 k-points, 5 steps) to 71 s (20 atoms, 196 k-points, 5 steps) on 4 vCPUs, summing to 2.4 min.", "r²SCAN single point with band energies (5 atoms, 2,048 k-points, bands at 146 k-points, spin-polarised): 7 s on 4 vCPUs (AMD EPYC 9R45).", "Together these used 21 vCPU-minutes."]}}